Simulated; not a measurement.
{"formula": "Zr3MoRh2", "space_group": "P4/mmm", "property": "electric field gradients and quadrupole couplings", "method": {"name": "r²SCAN", "program": "dft", "known_error": "In our tests on 74 crystals, 83 quadrupole couplings of various elements lay typically 10% from the measured ones, and within 25% four times in five, though small ones can be far off."}, "notes": ["The gradients are for atoms at rest. Vzz is the tensor's principal value of largest size. A coupling is the size of eQVzz/h, for the isotope's tabulated quadrupole moment Q (Stone, IAEA, INDC(NDS)-0833, 2021). A site's number counts its element's sites in the structure's order."], "caution": "Some of these results are doubtful; see the notes after them.", "structure": {"cell": {"a": 3.317, "c": 9.787}, "sites": [["Zr", "1a", 0, 0, 0], ["Zr", "2g", 0, 0, 0.3352], ["Mo", "1d", 0.5, 0.5, 0.5], ["Rh", "2h", 0.5, 0.5, 0.1577]], "relaxed_in": "r²SCAN", "starting_structure": "a calculated one from the Alexandria database"}, "values": {"sites": {"Zr1": {"Vzz_1e21_V_per_m2": 3.09, "asymmetry": 0.0, "isotope": "91Zr", "quadrupole_coupling_size_MHz": 13.2, "highest_NQR_line_MHz": 3.95}, "Zr2": {"Vzz_1e21_V_per_m2": 1.09, "asymmetry": 0.0, "isotope": "91Zr", "quadrupole_coupling_size_MHz": 4.63, "highest_NQR_line_MHz": 1.39}, "Mo": {"Vzz_1e21_V_per_m2": 8.85, "asymmetry": 0.0, "Vzz_axis": "along c", "isotope": "95Mo", "quadrupole_coupling_size_MHz": 4.71, "highest_NQR_line_MHz": 1.41}, "Rh": {"Vzz_1e21_V_per_m2": -5.97, "asymmetry": 0.0}}}, "ground_state": {"method": "r²SCAN", "program": "dft", "energy_above_hull_meV_per_atom": 20, "magnetic_order": "none"}, "notes_on_the_results": {"notes": ["By Löwdin's projections, Mo's d orbitals hold 5.52 electrons, and dxy + dx²−y² − (dxz + dyz)/2 − dz² is −0.03, with z along the axis of Vzz. These counts move charge from anions to cations, so they compare only between sites with like neighbours, and to about 0.03 electron. A positive imbalance makes Vzz more positive, but uneven p orbitals, which aren't counted, often outweigh it.", "At Zr1, Zr2 and Rh, a coarser mesh of k-points may change the gradient by up to a quarter, or by 0.04 × 10²¹ V/m² where it is small.", "The remaining notes are on the crystal's structure and ground state.", "Another structure of this formula, one built by analogy with a form of Hf₃MoRh₂, in space group P-3m1, lies 7 meV per atom below the crystal."]}, "run_times": {"this_property": ["r²SCAN single point with electric field gradients (6 atoms, 3,888 k-points): 12 s on 16 vCPUs (AMD EPYC).", "r²SCAN single point with electric field gradients (6 atoms, 1,800 k-points): 16 s on 4 vCPUs (Intel Xeon).", "r²SCAN single point (6 atoms, 864 k-points): 17 s on 4 vCPUs (AMD EPYC).", "Together these used 5.4 vCPU-minutes."]}}